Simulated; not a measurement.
{"formula": "Cs3TlV2Br9", "space_group": "C2/m", "property": "magnetic ground state among collinear orders", "method": {"name": "r²SCAN+U+rVV10 (U = 1 eV on V)", "program": "dft", "known_error": "On oxides and halides with a U in our tests, it told rightly whether a magnet has a net moment or is an antiferromagnet in 158 of 184, missed measured ordered moments by 0.3 μB on average, and gave an order to 10 of 11 that really have none. Its competing phases and elements may have used any of our builds. Put on one zero, their energies agreed within 0.13 meV per atom in nine of ten, but about one magnetic run in fifty ended in another state."}, "notes": ["The moments are spins alone, and a site's is that within a sphere whose radius is about 0.4 of its atom's shortest bond.", "A label such as Br1 counts that element's sites, in the structure's order.", "The values with spin–orbit coupling rest on a further run, with no atom moved and the spins started along c. All the others leave it out.", "In our tests on five chlorides and bromides, the gap in r²SCAN with a U was up to 1.5 eV too narrow.", "With a U, an order of the d orbitals can distort a crystal far more than it really does."], "caution": "Some of these results are doubtful; see the notes after them.", "values": {"magnetic_order": "antiferromagnetic", "kind_of_order_is_decided_in_this_method": true, "net_moment_μB_per_formula_unit": 0.0, "site_moments_μB": {"V": [2.22, -2.22], "Br1": [0.03, -0.03]}, "with_spin_orbit": {"sizes_of_spin_moments_μB": {"V": 2.22}}, "without_it_on_the_same_k_points": {"sizes_of_spin_moments_μB": {"V": 2.22}}, "list_of_orders": [{"order": "spins opposed in 1/3 of the V–V pairs at 5.36 Å and 1/3 at 8.14 Å", "energy_meV_per_magnetic_atom": -2.2}, {"order": "the ground state's order (spins opposed in 2/3 of the V–V pairs at 5.36 Å and 1/3 at 8.14 Å)", "energy_meV_per_magnetic_atom": -2.1}, {"order": "spins opposed in 1/3 of the V–V pairs at 5.36 Å and 2/3 at 8.14 Å", "energy_meV_per_magnetic_atom": -1.7}, {"order": "spins opposed in none of the V–V pairs at 5.36 Å and all at 8.14 Å", "energy_meV_per_magnetic_atom": -1.1}, {"order": "parallel spins", "energy_meV_per_magnetic_atom": 0}, {"order": "spins opposed in all of the V–V pairs at 5.36 Å and all at 8.14 Å", "energy_meV_per_magnetic_atom": 19.5}]}, "structure": {"cell": {"a": 13.281, "b": 7.751, "c": 9.79, "beta": 90.41}, "sites": [["Cs", "2a", 0, 0, 0], ["Cs", "4i", 0.3326, 0, 0.3357], ["Tl", "2c", 0, 0, 0.5], ["V", "4i", 0.3354, 0, 0.8485], ["Br", "2b", 0, 0.5, 0], ["Br", "4e", 0.25, 0.25, 0], ["Br", "4i", 0.179, 0, 0.6998], ["Br", "8j", 0.0887, 0.2672, 0.3022]], "relaxed_in": "r²SCAN+U+rVV10 (U = 1 eV on V)", "starting_structure": "a calculated one from the Alexandria database"}, "ground_state": {"method": "r²SCAN+U+rVV10", "program": "dft", "energy_above_hull_meV_per_atom": 67}, "notes_on_the_results": {"notes": ["By their coarse meshes of k-points, the list's energies can be several meV off.", "The crystal's relaxation began in space group P-3m1 with 15 atoms in the primitive cell, and didn't keep that symmetry.", "Spins are parallel out to 5.27 Å, and opposed in all of the V–V pairs at 5.39 Å and in all at 7.69 Å. The pairs that Br bridges at over 140° are V–Br–V at 5.27 Å (180°), all parallel; and V–Br–V at 5.39 Å (180°), all opposed.", "This is the lowest state found from 13 collinear starts. The list's distances and energies, per V, are from rougher runs with fewer k-points, on the structure to which parallel spins first relaxed. With the two compared states relaxed and with the full k-points, this state lies 4.8 meV per V below parallel spins. The order that is lowest in the list has no final run to set against this one, so the pattern of the opposed spins is in doubt. The list leaves out further states, from −1.0 up.", "Parallel spins gain 2.9 meV per V when they are relaxed from this order's own structure. The comparison of the orders is with that state, on a finer k-mesh than the other final runs', on whose own mesh it lies 4.8 meV per V above this one.", "The electrons with a U may settle in several states, and this is the lowest that a search found in this cell. The orbitals with a U have less symmetry than the starting structure, and the atoms were free to follow."]}}